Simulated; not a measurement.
{"series": "Ga vacancy at the dislocations of GaP", "what_changes": "the dislocation", "about": "These values are gathered from the members' own records, and the series may have further members that aren't given here. A pair of members is compared in the methods that have both. The methods disagree on it if two put it in opposite orders, each by more than any stated margin, and it's otherwise too close to tell if one is within that margin. Signs are counted likewise. A percentage is null where the mean size is within the margin. Agreement between methods doesn't show that they're right.", "quantities": [{"quantity": "the binding energy at the best place found, with the Fermi level at mid-gap unless a note says otherwise, in eV (positive for attraction)", "methods_and_checks": ["Plane-wave PAW DFT, on periodic arrays of dislocations 1 to 4 nm apart. r²SCAN relaxed the structures, and the other methods are single points. This kind of calculation missed its small check against measurements. In Si, r²SCAN binds neutral O 44% and neutral B 90% more strongly than measured, and neutral Au 53% more weakly, though measurements average over sites. A weaker check of sites, mostly against images of nitride alloys, passed with 9 of 10: in eight cases in GaN, AlN and diamond (four from one experiment) r²SCAN puts the solute on the observed side of the core, as its size alone would, and in GaN it picks the dislocation that gathers more Al, but not the one that gathers more Mg. Binding energies in other hosts, and the charge levels, are unchecked."], "members": [{"member": "90° Shockley partial (Ga core; double period)", "note": "Its charge is +1 at the core and −2 in the perfect crystal. Its record lists doubts.", "r²SCAN": 1.85, "HSE06": 2.38, "dielectric-dependent r²SCAN hybrid": 2.05}, {"member": "90° Shockley partial (P core; double period)", "note": "Its charge is −1 at the core and −2 in the perfect crystal. In r²SCAN the clean cell would itself take up charge at that Fermi level, so the neutral line isn't the true reference there. Its record lists other doubts.", "r²SCAN": 2.05, "HSE06": 2.35, "dielectric-dependent r²SCAN hybrid": 2.16}, {"member": "30° Shockley partial (Ga core)", "note": "Its charge is −1 at the core and −2 in the perfect crystal. Its record lists doubts.", "r²SCAN": 1.79, "HSE06": 2.05, "dielectric-dependent r²SCAN hybrid": 1.91}, {"member": "30° Shockley partial (P core)", "note": "Its charge is −1 at the core and −2 in the perfect crystal. Its record lists doubts.", "r²SCAN": 1.14, "HSE06": 1.42, "dielectric-dependent r²SCAN hybrid": 1.19}, {"member": "perfect 60° dislocation (Ga core)", "note": "Its charge is −1 at the core and −2 in the perfect crystal. Its record lists doubts.", "r²SCAN": 2.73, "HSE06": 3.05, "dielectric-dependent r²SCAN hybrid": 2.89}, {"member": "perfect 60° dislocation (P core)", "note": "Its charge is +1 at the core and −2 in the perfect crystal. Its record lists doubts.", "r²SCAN": 1.99, "HSE06": 2.52, "dielectric-dependent r²SCAN hybrid": 2.22}, {"member": "Lomer edge dislocation (Ga core)", "note": "Its charge is +1 at the core and −2 in the perfect crystal. Its record lists doubts.", "r²SCAN": 2.23, "HSE06": 2.81, "dielectric-dependent r²SCAN hybrid": 2.44}, {"member": "Lomer edge dislocation (P core)", "note": "Its charge is −1 at the core and −2 in the perfect crystal. Its record lists doubts.", "r²SCAN": 2.18, "HSE06": 2.48, "dielectric-dependent r²SCAN hybrid": 2.29}, {"member": "perfect screw dislocation (glide set)", "note": "Its charge is −1 at the core and −2 in the perfect crystal. Its record lists doubts.", "r²SCAN": 1.99, "HSE06": 2.28, "dielectric-dependent r²SCAN hybrid": 2.17}], "agreement": {"margin": 0.03, "all methods": {"on_each_member's_sign": {"agree": 9, "disagree": 0}, "on_each_pair's_order": {"agree": 30, "disagree": 3, "too_close_to_tell": 3}}, "HSE06 against r²SCAN": {"on_each_member's_sign": {"agree": 9, "disagree": 0}, "on_each_pair's_order": {"agree": 31, "disagree": 3, "too_close_to_tell": 2}, "mean_difference": 0.377, "mean_absolute_difference_as_percent_of_the_mean_size": 18.9, "mean_absolute_difference_in_changes_between_members_as_percent_of_their_mean_size": 30.1}, "dielectric-dependent r²SCAN hybrid against r²SCAN": {"on_each_member's_sign": {"agree": 9, "disagree": 0}, "on_each_pair's_order": {"agree": 33, "disagree": 1, "too_close_to_tell": 2}, "mean_difference": 0.152, "mean_absolute_difference_as_percent_of_the_mean_size": 7.6, "mean_absolute_difference_in_changes_between_members_as_percent_of_their_mean_size": 15.0}}}]}